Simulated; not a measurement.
{"molecule": "4-CF3C6H4NH2", "what": "The cross section and rate for the ionisation of 4-(trifluoromethyl)aniline by electrons, with its polarisability, in the gas", "formula": "C7H6F3N", "smiles": "Nc1ccc(C(F)(F)F)cc1", "about": "Each species is calculated as one molecule in vacuum, in its lowest form found. Molecules are chosen to fill series, and some have never been made.", "series": ["The ions of the anilines 4-XC6H4NH2, in the gas"], "method": {"structure": "The lowest form found of the neutral, a singlet, from starts that the learned potential OrbMol-v2 proposed. It was relaxed in ωB97X-D3(BJ), in PySCF.", "cross_section": "The binary-encounter-Bethe (BEB) model of Kim and Rudd (Phys. Rev. A 50, 3954), a formula with no fitted constant, on the binding and kinetic energies of Hartree–Fock orbitals from PySCF 2.15.1. Those are in def2-TZVP. The level with the largest share (98%) of the orbital that ωB97X-D3(BJ)'s ion lacks is moved to ωB97M-V's vertical ionisation energy, as is any that lies above that, and the others keep Hartree–Fock's energies, which are often too deep. The rates depend strongly on those levels, so they're rougher than the peak. It's the total over all the ions that a collision gives, but leaves out excitation followed by autoionisation. Orbitals of like energies are listed together.", "on_G₀W₀'s_levels": "The same sum, on ωB97X-D3(BJ)'s orbitals in that basis, with their binding energies from PySCF's G₀W₀ (density-fitted, by analytic continuation), and with no level moved. Each estimates a band of the photoelectron spectrum, without spin–orbit coupling, though beyond about 20 eV a real band often breaks up into satellites. Levels that DFT puts deeper than 40 eV only keep DFT's energies, and are marked so. A level's make-up is Löwdin's, in the free atoms' orbitals.", "dipole_and_polarisability": "ωB97M-V without its VV10 term, in PySCF, with all electrons in x2c-TZVPPall and diffuse functions. The polarisability is the electronic part alone, from the dipole in small static fields."}, "checks_against_measurements": ["On 13 measured peak cross sections of main-group molecules (etchants, CO2 and halides of Si, Ga, Ge and Sn), BEB on Hartree–Fock's levels is off by a mean of 1.54 Å² (20.6%), and it misses the limits that were set beforehand (20% in values, 50% in their differences, and 85% of those with the right sign). Its mean signed error is -9.8%, and its largest is 3.71 Å². Its differences between related molecules are 38% off, and 10 of the 11 that are clearly not zero have the right sign. On those 13, BEB on G₀W₀'s levels is off by 22.7%, and misses the limits too. On 7 more (alcohols, oxides of nitrogen and C2H2), which are too few to judge, the two are off by 12.5% and 20.6%, or 16.1% and 19.5% with a rough value for SiMe4.", "The rates, and the cross sections away from the peak, aren't checked.", "On 240 measured photoelectron bands up to 20 eV, of 50 small closed-shell molecules with no metal (matched in order), G₀W₀ is off by a mean of 0.24 eV (1.6%) and at most 1.0 eV, which passes the limit of 3% that was set beforehand. On 58 measured first bands of closed shells, many with heavy atoms, G₀W₀ is off by a mean of 0.15 eV (1.3%) and at most 0.5 eV, which passes the limit of 3% that was set beforehand. Radicals' aren't checked.", "On 16 measured polarisabilities (of hydrides, halides, three metallocenes and OsO4), ωB97M-V is off by a mean of 0.31 Å³ (3.6%), which passes the limit of 6% that was set beforehand, as do its trends. Its mean signed error is -2.2%, and its largest is 0.93 Å³. Its differences between related molecules are 11% off, and 23 of the 23 that are clearly not zero have the right sign."], "vertical_ionisation_energy_eV": {"ωB97M-V": 8.36, "PBE0-D3(BJ)": 8.27, "r²SCAN-D4": 8.18, "B2GP-PLYP-D3(BJ)": 8.46}, "Hartree–Fock_orbitals_[binding_eV,kinetic_eV,electrons]": [[8.6, 36.0, 2, "moved to the ionisation energy"], [9.7, 28.2, 2], [12.8, 35.1, 2], [13.8, 37.9, 2], [14.5, 52.4, 2], [15.0, 31.8, 2], [16.3, 36.8, 2], [16.4, 47.2, 2], [16.7, 42.1, 2], [17.3, 94.0, 2], [17.6, 69.5, 4], [17.7, 86.7, 2], [18.9, 78.0, 4], [19.4, 46.8, 2], [19.5, 41.8, 2], [21.2, 48.6, 2], [21.9, 73.2, 4], [23.2, 53.9, 2], [23.4, 40.5, 2], [25.7, 67.3, 2], [28.1, 42.2, 2], [28.4, 50.5, 2], [31.5, 42.6, 2], [33.8, 47.5, 2], [44.0, 105.2, 4], [46.5, 91.3, 2], [306.4, 435.9, 12], [312.9, 436.5, 2], [424.0, 601.8, 2], [716.3, 1013.3, 6]], "BEB_cross_section_Å²": {"10 eV": 0.356, "12 eV": 1.04, "15 eV": 2.16, "20 eV": 4.84, "30 eV": 10.2, "50 eV": 15.5, "70 eV": 17.3, "100 eV": 17.6, "200 eV": 14.8, "500 eV": 9.17, "1000 eV": 5.69}, "its_peak": {"eV": 89, "Å²": 17.6}, "BEB_rate_coefficient_for_Maxwellian_electrons_m³_per_s": {"kT = 2 eV": {"value": 5.2e-16, "with_the_methods'_highest_and_lowest_ionisation_energies": [4.9e-16, 5.6e-16]}, "kT = 3 eV": {"value": 3.4e-15, "with_the_methods'_highest_and_lowest_ionisation_energies": [3.3e-15, 3.6e-15]}, "kT = 5 eV": {"value": 2e-14, "with_the_methods'_highest_and_lowest_ionisation_energies": [2e-14, 2e-14]}, "kT = 10 eV": {"value": 1e-13, "with_the_methods'_highest_and_lowest_ionisation_energies": [1e-13, 1.1e-13]}}, "on_G₀W₀'s_levels": {"G₀W₀_levels_[binding_eV,kinetic_eV,electrons,make-up]": [[8.4, 40.1, 2, "64% C 2p, 31% N 2p"], [9.6, 30.3, 2, "98% C 2p"], [11.6, 38.1, 2, "53% C 2p, 40% N 2p"], [12.6, 38.8, 2, "67% C 2p, 30% H 1s"], [13.0, 61.4, 2, "56% C 2p, 31% F 2p"], [13.7, 41.9, 2, "61% C 2p"], [14.7, 93.8, 2, "96% F 2p"], [14.9, 60.6, 2, "40% C 2p, 39% F 2p"], [14.9, 74.4, 4, "68% F 2p, 25% C 2p"], [15.1, 43.1, 2, "60% C 2p, 20% H 1s"], [15.3, 55.1, 2, "51% C 2p, 27% F 2p"], [15.9, 59.0, 2, "46% F 2p, 26% C 2p"], [16.3, 66.6, 2, "64% F 2p"], [16.4, 80.0, 2, "89% F 2p"], [17.7, 40.6, 2, "41% N 2p, 25% C 2p"], [17.7, 43.3, 2, "34% C 2p, 32% N 2p"], [18.8, 42.0, 2, "54% C 2p"], [19.6, 74.2, 4, "70% F 2p"], [20.5, 54.4, 2, "37% C 2p, 25% F 2p"], [20.6, 40.1, 2, "49% C 2p, 24% C 2s"], [22.6, 69.2, 2, "34% F 2p, 26% C 2s"], [24.0, 43.0, 2, "59% C 2s, 27% C 2p"], [24.4, 51.1, 2, "41% C 2s, 32% C 2p"], [26.7, 43.2, 2, "57% C 2s, 24% C 2p"], [29.0, 48.4, 2, "41% N 2s, 29% C 2s"], [37.6, 105.6, 4, "82% F 2s"], [40.3, 89.5, 2, "68% F 2s, 20% C 2s"], [280.3, 435.4, 12, "99% C 1s", "DFT's"], [286.2, 435.9, 2, "99% C 1s", "DFT's"], [392.7, 601.3, 2, "100% N 1s", "DFT's"], [674.4, 1012.8, 6, "100% F 1s", "DFT's"]], "BEB_cross_section_Å²": {"10 eV": 0.327, "12 eV": 1.0, "15 eV": 2.44, "20 eV": 6.04, "30 eV": 12.3, "50 eV": 18.3, "70 eV": 20.1, "100 eV": 20.2, "200 eV": 16.9, "500 eV": 10.4, "1000 eV": 6.43}, "its_peak": {"eV": 86, "Å²": 20.4}, "BEB_rate_coefficient_for_Maxwellian_electrons_m³_per_s": {"kT = 2 eV": 5.4e-16, "kT = 3 eV": 3.8e-15, "kT = 5 eV": 2.4e-14, "kT = 10 eV": 1.3e-13}, "agreement": "Its first level, at 8.42 eV, is 1% above ωB97M-V's vertical ionisation energy. Its peak is 16% above that on Hartree–Fock's levels, and its rate at kT = 3 eV is 12% above theirs."}, "in_ωB97M-V": {"dipole_moment_D": 4.6, "mean_polarisability_Å³": 14.3}, "atoms_in_ωB97X-D3(BJ)_Å": "N 0.000 0.000 0.000; C -1.375 0.041 -0.183; C -2.123 1.148 0.254; C -3.506 1.166 0.112; C -4.173 0.082 -0.464; C -5.664 0.114 -0.663; F -6.275 0.962 0.190; F -6.004 0.512 -1.913; F -6.225 -1.103 -0.487; C -3.435 -1.022 -0.902; C -2.053 -1.046 -0.763; H 0.464 0.884 0.132; H 0.514 -0.644 -0.579; H -1.611 1.998 0.713; H -4.074 2.032 0.459; H -3.948 -1.876 -1.353; H -1.485 -1.918 -1.101", "run_times": ["ωB97X-D3(BJ) relaxations of a neutral species, with its vibrations, and its single points in four functionals and with spin–orbit coupling, and its ions at that structure, its Hartree–Fock orbitals and its dipole in small fields, in PySCF (17 atoms): 933 s on 8 vCPUs (AMD EPYC).", "ωB97X-D3(BJ) single points of a neutral and its cation, with the neutral's Hartree–Fock orbitals and G0W0 levels, in PySCF (17 atoms): 142 s on 8 vCPUs (AMD EPYC)."]}